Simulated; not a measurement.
{"formula": "Sr2ZnTeO6", "space_group": "C2/m", "property": "infrared spectrum", "method": {"name": "r²SCAN, from the harmonic vibrations at Γ and the Born charges", "program": "dft", "known_error": "In our tests of r²SCAN on 200 measured infrared and Raman lines of 41 crystals, half of the frequencies were within 1.6% and nine in ten within 7%, soft ones worst, but no intensity was compared with a measurement."}, "notes": ["By symmetry, the optical modes are 7Ag + 5Bg, seen in Raman spectra alone; and 6Au + 9Bu, seen in infrared spectra alone.", "The lines are at their harmonic, transverse frequencies. Stability away from Γ wasn't calculated. Intensities are areas, averaged over directions and for a mole of the formula as it's written. A relative one has the largest as 100, and is null where symmetry forbids the line. Brackets give the direction of the field that is absorbed. Only the main shares of the kinetic energy are given. A line with no motion named may still stretch bonds.", "The values leave out spin–orbit coupling.", "The remaining notes are on the crystal's structure and ground state.", "The gap of an oxide of Zn, Cd, In or tetravalent Sn in r²SCAN is often half the real one."], "caution": "Some of these results are doubtful; see the notes after them.", "values": {"infrared_active_lines": 15, "strongest_line_cm-1": 642, "its_intensity_km_per_mol": 842, "total_intensity_km_per_mol": 6492, "highest_polar_longitudinal_frequency_cm-1": 738, "lines": [{"frequency_cm-1": 57, "symmetry": "Bg", "relative_intensity": null, "raman_active": true, "kinetic_energy": "O 100%"}, {"frequency_cm-1": 62, "symmetry": "Bg", "relative_intensity": null, "raman_active": true, "kinetic_energy": "O 93%"}, {"frequency_cm-1": 135, "symmetry": "Au (∥ b)", "relative_intensity": 45, "raman_active": false, "kinetic_energy": "Sr 59%, O 23%, Te 16%"}, {"frequency_cm-1": 137, "symmetry": "Bg", "relative_intensity": null, "raman_active": true, "kinetic_energy": "Sr 93%"}, {"frequency_cm-1": 140, "symmetry": "Ag", "relative_intensity": null, "raman_active": true, "kinetic_energy": "Sr 100%"}, {"frequency_cm-1": 144, "symmetry": "Bu (⊥ b)", "relative_intensity": 29, "raman_active": false, "kinetic_energy": "Sr 62%, Te 16%"}, {"frequency_cm-1": 144, "symmetry": "Ag", "relative_intensity": null, "raman_active": true, "kinetic_energy": "Sr 82%, O 18%"}, {"frequency_cm-1": 161, "symmetry": "Bu (⊥ b)", "relative_intensity": 9, "raman_active": false, "kinetic_energy": "Sr 58%, Zn 25%"}, {"frequency_cm-1": 180, "symmetry": "Au (∥ b)", "relative_intensity": 44, "raman_active": false, "kinetic_energy": "Zn 79%, O 17%"}, {"frequency_cm-1": 189, "symmetry": "Bu (⊥ b)", "relative_intensity": 62, "raman_active": false, "kinetic_energy": "Zn 66%, O 23%"}, {"frequency_cm-1": 191, "symmetry": "Ag", "relative_intensity": null, "raman_active": true, "kinetic_energy": "O 81%, Sr 19%"}, {"frequency_cm-1": 193, "symmetry": "Bu (⊥ b)", "relative_intensity": 66, "raman_active": false, "kinetic_energy": "Zn 65%, O 23%"}, {"frequency_cm-1": 249, "symmetry": "Au (∥ b)", "relative_intensity": 1, "raman_active": false, "kinetic_energy": "O 97%"}, {"frequency_cm-1": 273, "symmetry": "Au (∥ b)", "relative_intensity": 0, "raman_active": false, "kinetic_energy": "O 99%"}, {"frequency_cm-1": 311, "symmetry": "Bu (⊥ b)", "relative_intensity": 0, "raman_active": false, "kinetic_energy": "O 94%"}, {"frequency_cm-1": 356, "symmetry": "Au (∥ b)", "relative_intensity": 65, "raman_active": false, "kinetic_energy": "O 53%, Te 43%"}, {"frequency_cm-1": 364, "symmetry": "Bu (⊥ b)", "relative_intensity": 75, "raman_active": false, "kinetic_energy": "O 55%, Te 41%"}, {"frequency_cm-1": 378, "symmetry": "Bu (⊥ b)", "relative_intensity": 92, "raman_active": false, "kinetic_energy": "O 62%, Te 35%"}, {"frequency_cm-1": 399, "symmetry": "Bg", "relative_intensity": null, "raman_active": true, "kinetic_energy": "O 100%"}, {"frequency_cm-1": 410, "symmetry": "Ag", "relative_intensity": null, "raman_active": true, "kinetic_energy": "O 100%"}, {"frequency_cm-1": 428, "symmetry": "Ag", "relative_intensity": null, "raman_active": true, "kinetic_energy": "O 100%"}, {"frequency_cm-1": 545, "symmetry": "Bg", "relative_intensity": null, "raman_active": true, "kinetic_energy": "O 100%", "motion": "stretches Te–O"}, {"frequency_cm-1": 546, "symmetry": "Ag", "relative_intensity": null, "raman_active": true, "kinetic_energy": "O 100%", "motion": "stretches Te–O"}, {"frequency_cm-1": 642, "symmetry": "Au (∥ b)", "relative_intensity": 100, "raman_active": false, "kinetic_energy": "O 90%", "motion": "stretches Te–O"}, {"frequency_cm-1": 649, "symmetry": "Bu (⊥ b)", "relative_intensity": 95, "raman_active": false, "kinetic_energy": "O 91%", "motion": "stretches Te–O"}, {"frequency_cm-1": 657, "symmetry": "Bu (⊥ b)", "relative_intensity": 89, "raman_active": false, "kinetic_energy": "O 91%", "motion": "stretches Te–O"}, {"frequency_cm-1": 737, "symmetry": "Ag", "relative_intensity": null, "raman_active": true, "kinetic_energy": "O 100%", "motion": "stretches Te–O"}]}, "structure": {"cell": {"a": 9.711, "b": 5.612, "c": 5.671, "beta": 125.55}, "sites": [["Sr", "4i", 0.2501, 0, 0.7473], ["Zn", "2a", 0, 0, 0], ["Te", "2d", 0, 0.5, 0.5], ["O", "4i", 0.2598, 0, 0.2032], ["O", "8j", 0.03, 0.2588, 0.292]], "relaxed_in": "r²SCAN", "starting_structure": "a calculated one from the Open Quantum Materials Database"}, "ground_state": {"method": "r²SCAN", "program": "dft", "energy_above_hull_meV_per_atom": 6, "magnetic_order": "none"}, "notes_on_the_results": {"notes": ["The second strongest line, at 649 cm⁻¹, is 95% as strong as the strongest, so a small error could make them change places.", "The Born charges, as means over directions and each element's atoms, are 2.53 for Sr, 2.73 for Zn, 4.85 for Te and −2.11 for O."]}, "run_times": {"this_property": ["r²SCAN DFPT Γ-point phonons, permittivity and Born charges with their ground state (10 atoms, 5×5×5 k-mesh, 5×5×5 k-mesh for the density and further k-points of its own for the field's response): 34 s on 16 vCPUs (AMD EPYC)."]}}